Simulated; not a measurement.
{"formula": "Na2PbI4", "space_group": "Cmmm", "property": "point defect", "of": {"defect": "La on Pb's site"}, "method": {"name": "r²SCAN+rVV10 supercell at one k-point, searched from several starting structures in PBEsol, corrected for its size, and set against HSE06's band edges", "program": "VASP 6.6.1, with our DFT code for the band edges and the permittivity, and pydefect 0.10.1 for the correction"}, "notes": ["Charges from +1 to −3 were calculated, in a supercell of 56 atoms whose images lie 12.8 Å apart. There, at one mean-value k-point, away from Γ, VASP relaxed 19 defect structures with PBEsol, and then, with r²SCAN+rVV10, the best at each charge that the defect held. A relaxation stops, often at its first step in the second functional, once it is predicted to gain under 4 meV more in the first or 8 meV in the second, and that gain is counted. One that runs out of steps may have up to 50 meV left. The size correction (after Kumagai and Oba) uses a static permittivity of 6.7 to 13.7 by axis.", "Only the nearest neighbours are listed, so longer bonds may be left out.", "The remaining notes are on the crystal's structure and ground state.", "Without spin–orbit coupling, the gap in r²SCAN+rVV10 of a halide of Tl or Pb is typically about 10% too narrow.", "With spin–orbit coupling a gap in r²SCAN+rVV10 is usually too narrow, so it needn't be nearer the real one than the gap without."], "caution": "Some of these results are doubtful; see the notes after them.", "structure": {"cell": {"a": 8.981, "b": 12.824, "c": 4.543}, "sites": [["Na", "4e", 0.25, 0.25, 0], ["Pb", "2c", 0.5, 0, 0.5], ["I", "4g", 0.2434, 0, 0], ["I", "4j", 0, 0.2481, 0.5]], "relaxed_in": "r²SCAN+rVV10", "starting_structure": "a calculated one from the Alexandria database"}, "values": {"stable_charges": null, "transition_levels": null, "formation_energy_with_fermi_level_at_valence_band_top_eV": null, "formation_energy_with_fermi_level_in_mid_gap_eV": null}, "ground_state": {"method": "r²SCAN+rVV10", "program": "our DFT code", "energy_above_hull_meV_per_atom": 2, "magnetic_order": "none"}, "notes_on_the_results": {"notes": ["The band edges are HSE06's, by our DFT code, 3.6 eV apart. Aligned by the mean electrostatic potential, HSE06's valence-band top lies 0.26 eV below r²SCAN+rVV10's, and its conduction-band bottom 0.12 eV above r²SCAN+rVV10's, whose gap is 3.18 eV with the supercell's settings. These values leave out spin–orbit coupling, which narrows the ground state's gap by 0.64 eV. Unless it is said below, a deep level stays put while those edges move, so its depth changes by that edge's shift.", "The defect's levels aren't settled, since at a charge of −3 the whole cell rearranged. Started from the same rearrangement, the perfect supercell gains nothing that matters in PBEsol, so the rearrangement is the defect's own, and reaches too far for this cell.", "The study goes on without counting those runs of the defect, so none of the numbers below is settled. That leaves no calculated state at a charge of −3, though one there may be stable. It may lie far lower, so any formation energy below may be far too high, and any charge beyond those that were calculated is a guess. As the Fermi level rises through the gap, the defect's charge goes from +1 to 0. (+1/0) lies 2.28 eV above the valence-band top and 1.28 eV below the conduction-band bottom: its electron traps itself on a single La (one with 6 I neighbours). That comes from the closed shell's own orbital, counted from the band edge, which avoids the self-interaction that spreads such a carrier. This level moves with that edge, so HSE06's shift is no part of its depth. A missing state could only deepen the donor level.", "At a charge of +1, it has 6 I at 3.20 Å, where Pb had 6 I at 3.23 Å. At a charge of 0 the defect has the trapped electron. 100% of its orbital is on one La. The La's 6 bonds to I, of 3.20 Å, lengthen by between 0.14 and 0.18 Å.", "Formation energy, not settled: 0.41 eV with the Fermi level in mid-gap (−1.37 eV at the valence-band top and 0.91 eV at the conduction-band bottom), under the conditions of growth that favour the defect most, with chemical potentials, counted from the elements at 0 K, of −3.80 eV for La and 0.00 eV for Pb, in equilibrium with elemental Pb, solid PbI₂ from the Materials Project and solid LaI₃ from the Materials Project. Where the energy is below zero, the defect would form until it had moved the Fermi level. These energies put the crystal 2 meV per atom above its competing phases of other formulas, which is within the functional's error, so it is taken as level with them, which narrows the chemical potentials' range or fixes them.", "At a charge of 0 the defect can capture a hole from the valence-band top, which frees 2.28 eV. Its luminescence isn't settled, since its levels aren't, so these numbers are only for information. The atoms then move, by 5.1 amu^½ Å in mass-weighted distance, and give 0.74 eV to phonons, so the emission peaks at 1.54 eV. Of that relaxation, 0.23 eV is the correction for the cell's size, mostly for the ions' polarisation beyond it. The motion and its forces are only those within the cell. By the forces that set off that motion, the phonons' mean energy is 12 meV, and so the Huang–Rhys factor is 62. That makes the band 0.22 eV wide at half its height in the cold, and 0.47 eV at 300 K. The two states' parabolas cross 0.80 eV up, which is the classical barrier to capture without light. Any error in HSE06's gap passes into these energies.", "At a charge of −3 at least one starting structure didn't settle, or rearranged the whole cell, and is left out. Where La has a partly filled d or f shell, its levels are less sure, since r²SCAN misplaces such a shell.", "These further numbers aren't settled. A state at a charge of −3 isn't counted, since the whole cell rearranged. If it is counted, then by r²SCAN+rVV10's own states, at +1, 0, −1, −2 and −3, without the trapped one, (−1/−3) lies 0.32 eV below the conduction-band bottom."], "on_the_method": {"known_error": "Twenty donors' levels were 0.15 eV from measured ones on average, but the seven deeper than 0.1 eV were 0.4 off and the worst 1.4; formation energies were 0.5 eV off for Schottky and Frenkel pairs, nearly all in halides, and a like calculation of neutral oxygen vacancies was 0.8 eV off."}}, "run_times": {"this_property": ["Our DFT code, r²SCAN single point, 2 runs (7 atoms): 7 s (32 k-points) and 9 s (144 k-points) on 4 vCPUs (Intel Xeon).", "Our DFT code, r²SCAN single point with band energies, 3 runs (7 atoms): from 6 s (105 k-points, bands at 4 k-points) to 9 s (32 k-points, bands at 64 k-points) on 4 vCPUs, summing to 22 s.", "Our DFT code, HSE06 single point with band energies (7 atoms, 36 k-points, bands at 5 k-points): 66 s on 16 vCPUs (Intel Xeon).", "Our DFT code, r²SCAN DFPT Γ-point phonons, permittivity and Born charges with their ground state (7 atoms, 32 k-points, 150-point k-mesh for the density and further k-points of its own for the field's response): 26 s on 16 vCPUs (Intel Xeon).", "pydefect, finite-size charge corrections, 28 runs: 1 to 3 s each on 4 vCPUs, summing to 65 s.", "Its runs, timed or not, include those on the perfect crystal, and any on an element, but not those behind its hull of competing phases."]}}